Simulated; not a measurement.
{"formula": "Am4OBr6", "space_group": "P6_3mc", "property": "lattice thermal conductivity", "of": {"temperature_K": 600}, "method": {"name": "the phonons' Boltzmann equation with three-phonon, four-phonon and isotope scattering but none by spins, and wave-like tunnelling between branches, on forces from r²SCAN+rVV10", "program": "The DFT code, phono3py 4.13 and FourPhonon 1.3, with our own scripts for the force constants", "known_error": "In our tests near 300 K, some in PBEsol, crystals that were too anharmonic for this method or had imaginary modes came out at 0.3 to 4 times the measured value."}, "notes": ["The crystal is taken as perfectly ordered, and any mixing of its elements on one kind of site, as in a solid solution, would usually lower the conductivity, and greatly if their masses differ widely.", "The forces are those of the ferromagnetic state that was calculated, at 0 K. Heat that the spins carry is left out, and so is their scattering of phonons. That scattering would lower the lattice's part, above all where the spins are disordered. In our test at 300 K, MnF₂, MnO and MnTe, and NiO and Fe₂O₃ with a U, came out at 0.7 to 1.4 times their measured conductivities, but Cr₂O₃ at 3.4 times.", "An element's sites are numbered in the order in which the structure lists them.", "Am is taken as one isotope, and the defects that radioactive decay leaves in a real crystal, which lower its conductivity, are left out.", "Wavevectors q are in the reciprocal axes of the conventional cell.", "The vibrations are calculated without spin–orbit coupling, which can shift them with such heavy atoms.", "We haven't tested the vibrations of any compound of Np, Pu, Am or Cm against measurement.", "The remaining notes are on the crystal's structure and ground state.", "Nearly all the compounds of Am from which the hull is built are copies of like elements' compounds, so a missing competing phase is likelier than usual.", "A partly filled 5f shell has several states in r²SCAN, and a calculation can end in one that is up to 0.1 eV per atom above the lowest, with another gap and another ranking of the magnetic orders. In our tests against measurement, r²SCAN bound trivalent americium too weakly, by about 0.8 eV for each Am atom, and tetravalent by 0.4. So it can make americium divalent where it really isn't.", "The ground state's moments on americium are the spins alone, without the orbital moments that spin–orbit coupling brings. In trivalent americium, the usual kind, the orbital moment cancels the spin, so americium may really have no moment.", "r²SCAN puts the filled 5f levels of americium too high and the empty ones too low, so the real gap may be much wider than r²SCAN's, as it was by 1.5 to 2 eV in our tests of three dioxides.", "The ground state's two gaps alone don't show whether spin–orbit coupling has inverted the bands.", "With spin–orbit coupling a gap in r²SCAN+rVV10 is usually too narrow, unless the bands are inverted, so it needn't be nearer the real one than the gap without.", "r²SCAN+rVV10 can choose the wrong magnetic order, or give one to a crystal that really has none."], "caution": "Some of these results are doubtful; see the notes after them.", "structure": {"cell": {"a": 9.743, "c": 7.381}, "sites": [["Am", "2b", "1/3", "2/3", 0], ["Am", "6c", 0.2001, 0.7999, 0.4177], ["O", "2b", "1/3", "2/3", 0.3169], ["Br", "6c", 0.1387, 0.8613, 0.028], ["Br", "6c", 0.4676, 0.5324, 0.7114]], "relaxed_in": "r²SCAN+rVV10", "starting_structure": "a guess, made by putting other elements into another crystal's structure, with its cell estimated from like compounds, by learned potentials and a fit to DFT's volumes"}, "values": {"conductivity_W_per_m_K": null}, "ground_state": {"method": "r²SCAN+rVV10", "program": "dft", "energy_above_hull_meV_per_atom": 0, "magnetic_order": "ferromagnetic"}, "notes_on_the_results": {"notes": ["The conductivity isn't settled, since in displacements as large as thermal motion's at 600 K the cubic forces are 31.8% of the harmonic ones, and we trust force constants of the lattice at rest only up to 30%. The fitted force constants give no imaginary phonon.", "Its phonons' widths are on average 11.4% of their frequencies, where we trust this perturbation theory only up to 8%. The solution itself came to 0.32 W/(m K), as a mean over directions. That and the figures below may be far off, and count as no values. In our tests, crystals that were too anharmonic mostly came out at 0.4 to 0.9 times their measured conductivities, but CuI at 4 times. The force constants were fitted to the forces in 64 randomly displaced supercells, with Born charges found by perturbation theory with PBEsol+U, on the crystal as relaxed in that, with a U of 4 eV on Am.", "By direction, the solution came to 0.33 W/(m K) in the plane of a and b, and 0.30 along c.", "The heat capacity is 1.49 MJ/(m³ K). In displacements as large as classical thermal motion's, the cubic forces are 32% of the harmonic ones. The strongest bonds set that figure, which says little of a loosely held atom. Over all the modes, most of which carry little heat, the phonons' widths are on average 11.4% of their frequencies. Four-phonon collisions make 20% of the scattering of those that carry the heat.", "Half of the heat is carried by phonons below 17 cm⁻¹, and nine tenths below 57, in a spectrum that reaches 363 and whose widest gap runs from 149 to 340. Half is carried by free paths of over 11 nm, in modes that hold 0.32% of the heat capacity. Half is carried by phonons that are faster than 1.2 km/s, and half by those that live longer than 7.6 ps. These medians follow whichever modes still carry the heat, so more scattering can raise them.", "By frequency, in steps of 20 cm⁻¹ from zero, the shares of the heat are 57, 26, 8, 3, 1 and 2%, with 3% above 120. By branch, counted from the lowest at each wavevector, the first 6 carry 23, 25, 31, 1, 2 and 1%, and the other 60 together 18%.", "These are the 8 modes with the largest shares of the heat on this mesh of 343 wavevectors, each with its number of equivalent wavevectors, its frequency, speed and lifetime, and their joint share: branch 3 at q = (1/7, 0, 0), ×6, 16 cm⁻¹, 2.7 km/s, 14 ps, 11.5%; branch 3 at q = (1/7, 0, 1/7), ×12, 22 cm⁻¹, 2.3 km/s, 8.1 ps, 9.7%; branch 3 at q = (0, 0, 1/7), ×2, 16 cm⁻¹, 2.5 km/s, 20 ps, 6.6%; branch 2 at q = (1/7, 0, 1/7), ×12, 12 cm⁻¹, 1.3 km/s, 16 ps, 6.2%; branch 1 at q = (1/7, 0, 0), ×6, 7 cm⁻¹, 1.2 km/s, 23 ps, 4.1%; branch 1 at q = (1/7, 0, 1/7), ×12, 11 cm⁻¹, 1.2 km/s, 11 ps, 3.9%; branch 2 at q = (1/7, 0, 0), ×6, 8 cm⁻¹, 1.3 km/s, 17 ps, 3.5%; branch 1 at q = (1/7, 1/7, 1/7), ×12, 15 cm⁻¹, 1.2 km/s, 9.5 ps, 2.6%. The modes nearest Γ also stand for the longer waves that the mesh misses, so their shares, and those of the lowest frequencies, depend on the mesh. The four-phonon rates are sampled at random, so the lifetime and share of a mode that is scattered mostly that way can be far off.", "It would be 19% higher without four-phonon scattering, the same with one isotope of each element, and the same by relaxation times. Tunnelling between modes gives 48% of it, or 0.15 W/(m K), which is left out of the shares of the heat above. Our own correction for the longest sound waves, which phono3py's mesh samples poorly, gives 10% of the conductivity. In grains of 100 nm, whose walls scatter every phonon, it is 0.29 W/(m K), or 91% as much. That includes 0.15 W/(m K) of tunnelling, which was calculated again with the walls' scattering added to the modes' widths. Of the heat in those grains, tunnelling aside, half is carried below 20 cm⁻¹ and nine tenths below 67, and the lowest three branches carry 75%. With tunnelling, the conductivity within such a grain is 0.30 W/(m K) along a, 0.30 along b and 0.27 along c. Tunnelling isn't calculated again for the mean values without four-phonon scattering and with one isotope of each element, but is held at 0.15 W/(m K).", "By the fitted force constants, the lowest optical mode at Γ is 30 cm⁻¹, moving the atoms mostly perpendicular to c, with 81% of its kinetic energy on Am (72% on Am1) and 19% on Br (14% on Br2); and the lowest mode of the waves that double the cell, at M, is 20 cm⁻¹, moving the atoms mostly along c, with 69% of its kinetic energy on Am (49% on Am2 and 20% on Am1) and 30% on Br (16% on Br2 and 15% on Br1). Under 40 cm⁻¹ the fit can be off by tens of cm⁻¹, and can hide a weak instability. A mode can be low because its atoms are heavy, so these shares needn't show which atom is held most loosely.", "At 600 K its phonons are strongly damped. Heat then also shifts their frequencies, which is left out, and can change the value by a third or more.", "A separate calculation of its harmonic spectrum, by frozen waves, found no imaginary mode at its own wavevectors.", "The remaining notes are on the crystal's structure and ground state.", "The gap depends on the magnetic order: on the k-points of the final runs in r²SCAN+rVV10, an order with opposed spins at +5.4 meV per Am has a gap about 0.3 eV wider than the given order's."]}, "run_times": {"this_property": ["Drawing of randomly displaced supercells: 1 s on 4 vCPUs (Intel Xeon).", "r²SCAN+rVV10 single point, 66 runs (spin-polarised): from 2.7 min (66 atoms, 4 k-points) to 59 min (110 atoms, 4 k-points) on 16 vCPUs, summing to 16 h.", "r²SCAN+rVV10 single point, 2 runs (110 atoms, 12 k-points, spin-polarised): 40 to 43 min each on 32 vCPUs (Intel Xeon).", "PBEsol+U single point, 2 runs (22 atoms, spin-polarised): 1.9 min (3×3×3 k-mesh) and 4.7 min (80 k-points) on 4 vCPUs (Intel Xeon).", "PBEsol+U relaxation (22 atoms, 3×3×3 k-mesh, spin-polarised, 7 steps): 68 s on 16 vCPUs (AMD EPYC).", "PBEsol+U single point with band energies, 3 runs (22 atoms, 80 k-points, spin-polarised): from 1.8 min (bands at 14 k-points) to 2.7 min (bands at 41 k-points) on 16 vCPUs (Intel Xeon), summing to 6.5 min.", "PBEsol+U DFPT permittivity and Born charges with their ground state (22 atoms, 80 k-points, 96-point k-mesh for the field's response in a reduced basis, spin-polarised): 9.8 min on 32 vCPUs (Intel Xeon).", "phono3py and FourPhonon, phonon Boltzmann transport with three-phonon scattering and randomly sampled four-phonon processes, after a fit of force constants to given forces (22 atoms, 343 three-phonon q-points): 2.8 min on 16 vCPUs (AMD EPYC).", "Together these used 301 vCPU-hours."]}}